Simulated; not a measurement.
{"formula": "LaW2Si2C", "space_group": "P4/mmm", "property": "relaxed structure and formation energy", "method": {"name": "r²SCAN", "program": "our DFT code", "known_error": "On alloys and other crystals with few anions or none in our tests, it missed measured formation enthalpies by 0.05 eV per atom and volumes by 1.5% on average. Its competing phases and elements may have used any of our builds. Put on one zero, their energies agreed within 0.13 meV per atom in nine of ten, but about one magnetic run in fifty ended in another state."}, "notes": ["A learned potential took the relaxation's first steps, and DFT finished it. No distortion of lower symmetry was looked for, except any that an order of spins or orbitals brings, so the crystal may be unstable against one.", "The values with spin–orbit coupling rest on a further run, with no atom moved. All the others leave it out. In our tests on six compounds, our DFT code and VASP differed by 0.01 eV per atom on average in the coupling's effect on the formation energy.", "The hull is built from a list of measured and predicted phases of these elements, in the same method. Most of those were relaxed by a learned potential and then loosely by DFT, which in a few left the potential's cell as it was.", "In our tests the cohesive energies of 22 transition metals missed by 0.4 eV per atom on average, and a compound carries its elements' errors in proportion.", "The states at the Fermi level are averaged over about 0.1 eV.", "Our list of phases has no other structure of this formula, so none was compared."], "structure": {"cell": {"a": 4.227, "c": 5.497}, "sites": [["La", "1a", 0, 0, 0], ["W", "2e", 0, 0.5, 0.5], ["Si", "2h", 0.5, 0.5, 0.2234], ["C", "1b", 0, 0, 0.5]], "relaxed_in": "r²SCAN", "before_relaxation": {"source": "a calculated one, made by putting other elements into a structure from the Materials Project or the Crystallography Open Database and relaxing it with the learned potential PET-OMat", "space_group": "P4/mmm", "cell": {"a": 4.239, "c": 5.528}, "sites": [["La", "1a", 0, 0, 0], ["W", "2e", 0, 0.5, 0.5], ["Si", "2h", 0.5, 0.5, 0.2214], ["C", "1b", 0, 0, 0.5]]}}, "values": {"formation_energy_eV_per_atom": -0.423, "energy_above_hull_meV_per_atom": 0, "cohesive_energy_eV_per_atom": 6.56, "band_gap_eV": 0.0, "states_at_fermi_level_per_eV_per_atom": 0.38, "unenhanced_sommerfeld_coefficient_mJ_per_K2_per_mol_of_atoms": 0.89, "density_g_per_cm3": 9.72, "volume_Å3_per_atom": 16.37, "magnetic_order": "none", "formation_energy_with_spin_orbit_eV_per_atom": -0.412, "band_gap_with_spin_orbit_eV": 0.0, "states_at_fermi_level_with_spin_orbit_per_eV_per_atom": 0.38, "dimensions_of_bonding": 3, "is_polar": false, "nearest_neighbours_Å": {"W–C": 2.11, "Si–Si": 2.46, "La–C": 2.75}, "neighbours": {"La": "2 C at 2.75 Å (180° apart), 8 Si at 3.23 Å and 8 W at 3.47 Å", "W": "2 C at 2.11 Å (180° apart), 4 Si at 2.60 Å, 4 W at 2.99 Å and 4 La at 3.47 Å", "Si": "1 Si at 2.46 Å, 4 W at 2.60 Å and 4 La at 3.23 Å [1 more Si at 3.04 Å]", "C": "4 W at 2.11 Å and 2 La at 2.75 Å [CW₄La₂ octahedron]"}, "lowest_mixture_of_other_formulas": [{"formula": "La3Si5", "space_group": "P-62c", "share_of_atoms": 0.444, "formation_energy_eV_per_atom": -0.753, "structure_is_by_analogy": true}, {"formula": "WC", "space_group": "P-6m2", "share_of_atoms": 0.333, "formation_energy_eV_per_atom": -0.177, "structure_is_from": "the Materials Project"}, {"formula": "W2Si", "space_group": "Fddd", "share_of_atoms": 0.167, "formation_energy_eV_per_atom": -0.158, "structure_is_from": "OQMD"}, {"formula": "W", "share_of_atoms": 0.056}], "energy_above_that_mixture_meV_per_atom": -3}, "notes_on_the_results": {"notes": ["The formation energy is relative to double hcp La, bcc W, diamond Si and graphite.", "No lower state came from starting with parallel spins."]}, "run_times": {"relaxation_and_ground_state": ["The learned potential PET-MAD, first guess at the structure, which DFT may not use (6 atoms): 11 s on 4 vCPUs (Intel Xeon).", "Our DFT code, r²SCAN single point, 5 runs (6 atoms): from 5 s (360 k-points, light settings) to 10 s (864 k-points) on 4 vCPUs (AMD EPYC), summing to 39 s.", "Our DFT code, r²SCAN relaxation (6 atoms, 392 k-points, 6 steps): 15 s on 4 vCPUs (AMD EPYC).", "Our DFT code, r²SCAN relaxation (6 atoms, 864 k-points, 4 steps): 8 s on 16 vCPUs (AMD EPYC).", "Our DFT code, r²SCAN single point with band energies (6 atoms, 567 k-points, bands at 207 k-points): 10 s on 4 vCPUs (AMD EPYC).", "Our DFT code, r²SCAN single point with density of states (6 atoms, 216 k-points, 1,728-point k-mesh for the density of states): 11 s on 4 vCPUs (AMD EPYC).", "Our DFT code, r²SCAN+SOC single point with density of states (6 atoms, 216 k-points, 1,728-point k-mesh for the density of states): 14 s on 16 vCPUs (AMD EPYC).", "Together these used 12 vCPU-minutes."]}}